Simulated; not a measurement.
{"formula": "CsBa2PuO5", "space_group": "Immm", "property": "Bader charges", "method": {"name": "r²SCAN+U (U = 1 eV on Pu), with Bader's analysis of the density", "program": "our DFT code", "known_error": "In our tests on over 100 crystals, our DFT code's and VASP's mean charges of an element differed by 0.01 e in the median, and by about 0.3 e at most, in perchlorates, where our DFT code's match a calculation with all the electrons."}, "notes": ["A Bader charge is not an oxidation state: in a salt it's usually smaller, and in an alloy it also counts how the atoms share the space.", "Our own script averages the atoms' charges, and gives any maximum of the density on a bond between two like atoms of a non-metal or metalloid to those atoms.", "The values leave out spin–orbit coupling.", "The remaining notes are on the crystal's structure and ground state.", "With spin–orbit coupling a gap in r²SCAN+U is usually too narrow, so it needn't be nearer the real one than the gap without.", "r²SCAN+U can choose the wrong magnetic order, or give one to a crystal that really has none."], "caution": "The crystal's structure or ground state is in some doubt; see the notes after the results.", "structure": {"cell": {"a": 4.405, "b": 6.703, "c": 12.193}, "sites": [["Cs", "2a", 0, 0, 0], ["Ba", "4j", 0.5, 0, 0.2738], ["Pu", "2c", 0.5, 0.5, 0], ["O", "2d", 0.5, 0, 0.5], ["O", "8l", 0, 0.2112, 0.3694]], "relaxed_in": "r²SCAN+U (U = 1 eV on Pu)", "starting_structure": "a calculated one from the Alexandria database"}, "values": {"mean_charges_e": {"Cs": 0.83, "Ba": 1.54, "Pu": 2.53, "O": -1.29}, "mean_basin_volumes_Å3": {"Cs": 34.5, "Ba": 25.3, "Pu": 14.6, "O": 16.1}}, "ground_state": {"method": "r²SCAN+U", "program": "our DFT code", "energy_above_hull_meV_per_atom": 0, "magnetic_order": "antiferromagnetic"}, "notes_on_the_results": {"notes": ["The remaining notes are on the crystal's structure and ground state.", "The ground state's moments on plutonium are the spins alone, without the orbital moments that spin–orbit coupling brings. The real moments on plutonium, and their order, may be quite different, or they may vanish.", "An order of the f orbitals strains the crystal by up to 0.2% and shifts atoms by up to 0.02 Å, which is averaged out in the structure that is given."]}, "run_times": {"this_property": ["Our DFT code, r²SCAN+U single point with Bader charges (18 atoms, 144 k-points, spin-polarised): 3.3 min on 16 vCPUs (Intel Xeon)."]}}